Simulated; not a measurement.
{"title": "A matched pair for the selective deposition of Mo: MoO₂Br₂, with aniline as the inhibitor, on Mo(110) and on SiO₂", "precursor": "MoO₂Br₂ [dibromodioxomolybdenum]", "inhibitor": "aniline", "co-reactant": "H₂ [hydrogen]", "series": ["Selective deposition: each precursor, after aniline, on two surfaces. The first is bare Mo(110), and the second is amorphous SiO₂ with 4.1 OH per nm²", "Selective deposition: MoO₂Br₂ [dibromodioxomolybdenum], after each inhibitor, on two surfaces. The first is bare Mo(110), and the second is amorphous SiO₂ with 4.1 OH per nm²"], "method": "Plane-wave PAW DFT, on periodic slabs. Learned potentials quenched any glass and proposed the poses and paths, and r²SCAN+rVV10 refined the lowest, so it gives the structures, bond lengths and charges. The other functionals' energies are single points on those structures, with hybrids only where the slab has a gap. A lower pose or path may exist, and only a few sorts of first reaction were searched. On a layer those were up to three sorts at what is left of the surface, and one attack on the inhibitor.", "known_errors": "Such calculations failed our test of whether they predict a measured selectivity. A kinetic rule, which we fixed beforehand, turned their energies into a call of growth on one surface, on the other, or with no selectivity. It was right for 22 of 50 published cases (44%), where always saying “no selectivity” is right for 25. Of the 25 selective cases it got 6 and had 3 backwards, and it called 9 of the other 25 selective. Where all the functionals agreed it was right for 19 of 38. On 24 further cases it got 11, as does that same guess. This tests the slabs, the energies and that rule together, and says nothing of any one energy's accuracy. The simpler comparisons of rates that are given here weren't tested themselves, and neither they nor the methods' agreement should be read as a forecast of whether or where a film grows. Each surface is one small, ideal patch, which is taken to stay as it is. A rate is that of the most reactive site that was found, however scarce, so a face with few such sites can seem as reactive as one with many. Steps, grain boundaries, dirt, later reactions, the precursor's decomposition in the gas and the growth of nuclei are left out, so a ratio of first steps' rates isn't a film's selectivity. This method's transition states missed our check against measurements: r²SCAN+rVV10 put 18 of 19, mostly of small molecules on silicon and metals, lower against the gas than experiments do, and was off by 0.38 eV on average (76% of their mean size, or 3.7 decades in a rate at 250 °C), and rev-vdW-DF2 by 0.30 eV (59%). A second check judged r²SCAN+rVV10's mean errors by pass marks that we fixed beforehand. Its measurements are mostly of small molecules, and its desorptions mostly of weakly bound ones, near 200 K. The 55 free-energy barriers to desorption from metals were 22% off, mostly too high, which passes, but is no better than guessing one value for all (rev-vdW-DF2 was 30% off, mostly too low, and misses). Without Au and Ag r²SCAN+rVV10's error is 32%, which would miss. The 31 on bare oxides and graphite were 18% off, which passes (rev-vdW-DF2 was 29% off, and misses). The 20 prefactors of desorption were 1.5 decades off, mostly too high, which only just passes, but is no better than guessing one value for all. The 16 free-energy barriers to a first reaction on metals were 26% off, mostly too low, which misses (rev-vdW-DF2 was 26% off, mostly too low, and misses). The 14 free-energy barriers to a layer's decomposition on metals were 51% off, mostly too high, which misses, and is no better than guessing one value for all (rev-vdW-DF2 was 50% off, and misses). The worst was four times too high, in a perfect layer that left its fragments no free site, and 3 more layers gave no value. The 10 chances that a precursor reacts at a collision were 4.2 decades off, too high in 8, which misses, and is no better than guessing one value for all (rev-vdW-DF2 was 4.0 decades off, too high in 8, and misses). About half of those references are our estimates from the dose that saturates a face, whereas the calculation is for its best site. The 12 chances that H₂ or CH₄ reacts at a collision with a metal were 1.6 decades off, too high in 12, which passes (rev-vdW-DF2 was 1.0 decades off, too high in 10, and passes). The 43 full layers' densities were 27% off, which misses. On metals the outcome was right for 42 of 43 molecules that react on heating, and 18 of 27 that leave whole, which misses. Another 5 of its slowest cases hadn't ended. No rate was checked for a precursor of Mo, Ru or Hf, on a native oxide, or for any precursor on a layer. The SiO₂ slab isn't in its lowest form. The values here count from the slab as it was prepared, unless they say otherwise.", "definitions": "Energies are electronic ones, in eV, with no zero-point term. A binding energy, a top and a reaction energy count from the surface and the molecule apart, and are negative where they lie lower. A reaction's top is its highest saddle, or what stands in for one, and its products may lie higher still. Its barrier is that top above the whole molecule's bound state, as it's given. No barrier was searched between that state and the gas or a path's start, so the desorption barrier is taken as the binding's size. A reaction's values are those of the site where its path was followed, and its product may lie lower at another. A table of the fastest reaction's rates takes each method's own fastest at each temperature. But on a layer each reaction's way in from the gas was followed too, and gives the top where it's the harder step. A layer's loss counts from the intact layer, with any co-reactant apart. It's that of one of the better-held molecules, so a weaker one may go sooner, and the last ones later. A method that has no value for it is given r²SCAN+rVV10's in the fates. Those and the uptakes are a freshly dosed layer's, before any co-reactant. A star marks what is bound to the surface, and ·H a molecule or ligand that has taken up a hydrogen.", "rates": {"about": "Rates are by transition-state theory, from each named method's energies on r²SCAN+rVV10's structures, with a value for each temperature. The spread is the range of the methods' logarithms. rev-vdW-DF2 and optB88-vdW are close kin, so their agreement shows little. Gases are ideal, with their translation, rigid rotation, symmetry number and spin. Calculated vibrations are r²SCAN+rVV10's harmonic ones, of the whole molecule and of the surface's light atoms that it engages. A small imaginary one counts as real, and any under 50 cm⁻¹ is raised to that. Estimated vibrations come from a rule of ours, which turns a gas's rigid motions into soft vibrations and is fitted to calculated ones, so their prefactors are only typical ones. On 919 calculated states, most of them outside that fit, it misses the free energy's thermal part by 12% on average (about 13-fold in a rate at 280 °C), and by far more with bulky ligands, so it's shifted to match a like calculated state where there is one. Every site is taken to cover 0.2 nm², to match the calculated one, to ignore its neighbours and to trap each molecule that strikes it while it's empty. Desorption follows from that by detailed balance. “At once” marks a constant over kT/h, about 10¹³ s⁻¹, where this theory fails and no spread is given. A reaction's rate is how fast an unreacted site is converted for good, if that were its only reaction. A product can fall back until its by-product leaves, or until a further step uses it up, which is assumed to take a second. Only the time that a site spends unreacted is counted, so a rate can exceed that step's. A reaction with no barrier, whose product lies below the bound molecule, is taken straight from the gas, with no wait as that molecule, so its rate is an upper limit. A layer's group that leaves as a molecule counts as lost only once it's in the gas. An H atom that splits off an arriving molecule on a metal is assumed not to return. The rate includes the wait for a molecule, so it can't exceed the collisions, and methods that all reach that limit may still differ on the barrier. Tunnelling, other conformers and a weakly bound molecule's free gliding are left out, so the spread isn't the whole error. These are single steps on an ideal face, and not rates of growth.", "celsius": [250, 400, 550], "pressures_Pa": {"precursor": 10, "inhibitor": 100, "co-reactant": 100}}, "surfaces": {"Mo(110)": {"is": "bare Mo(110)", "work_function_eV": {"r²SCAN+rVV10": 4.74}}, "SiO₂": {"is": "amorphous SiO₂ with 4.1 OH per nm²", "note": "This is one patch of 1.5 nm² of one glass, whose sites differ from each other and from other patches'. It has strained small rings, and hollows about 5 Å deep.", "slab's_band_edges_from_the_vacuum_eV": {"r²SCAN+rVV10": {"highest_filled": -8.15, "lowest_empty": -1.93}, "HSE06-D3(BJ)": {"highest_filled": -9.09, "lowest_empty": -1.75}}}}, "precursor_on_the_clean_surfaces": {"Mo(110)": {"cell": "1.12 nm², 64 atoms before the gas, 3×3 k-points and 540 eV", "doubts": ["Some of these results are doubtful; see the notes after them."], "whole_molecule": {"held_by": "4 bonds between its Mo and the face's Mo, 5 bonds between its O and the face's Mo and 5 bonds between its Br and the face's Mo", "shortest_distances_Å": {"its Mo to the face's Mo": 2.29, "its O to the face's Mo": 2.05, "its Br to the face's Mo": 2.72}, "its_most_stretched_bond": "Mo–O, by 23%", "bader_charge_of_the_bound_molecule_e": -2.35, "binding_energy_eV": {"r²SCAN+rVV10": -5.66, "rev-vdW-DF2": -5.09, "optB88-vdW": -5.04, "spread": "0.62 eV (11%)"}, "vibrations": "calculated", "desorption": {"log10_prefactor_per_second_at_400_C": 18.0, "log10_rate_constant_per_second": {"r²SCAN+rVV10": [-35.5, -23.5, -16.0], "rev-vdW-DF2": [-30.0, -19.3, -12.5], "optB88-vdW": [-29.5, -18.9, -12.2], "spread": [6.0, 4.6, 3.8]}}}, "fastest_reaction_by_r²SCAN+rVV10_at_400_C": {"equation": "MoO₂Br₂ → MoBr* + O* + O* + Br*, in which further bonds part too", "doubts": ["Some of these results are doubtful; see the notes after them."], "sort": "scission of its Mo–Br bond", "bader_charge_of_the_gas's_atoms_at_its_end_e": -2.98, "reaction_energy_eV": {"r²SCAN+rVV10": -6.62, "rev-vdW-DF2": -5.99, "optB88-vdW": -5.91, "spread": "0.71 eV (11%)"}, "vibrations": "calculated", "notes_on_the_results": {"doubts": ["No barrier was found on the path to its product, so its rate is an upper limit.", "Bonds other than its own changed too, and the energies include that.", "Its reaction energy is that of a lower form of the product, to which no way was calculated."]}}, "log10_rate_of_the_fastest_reaction_per_site_per_second": {"r²SCAN+rVV10": [4.1, 4.1, 4.0], "rev-vdW-DF2": [4.1, 4.1, 4.0], "optB88-vdW": [4.1, 4.1, 4.0], "spread": [0.0, 0.0, 0.0]}, "other_reactions": [{"equation": "MoO₂Br₂ → MoOBr₂* + O*", "doubts": ["Some of these results are doubtful; see the notes after them."], "r²SCAN+rVV10": {"top_eV": -5.58, "reaction_energy_eV": -6.07}, "notes_on_the_results": {"doubts": ["At 400 °C its product mostly falls back.", "Its saddle is DFT's version of a proposed path's top, and wasn't joined to the reactants and the product, so a higher one may lie on the way."]}}], "notes_on_the_results": {"doubts": ["The bound molecule has a bond far longer than in the gas (Mo–O, by 23%), so it's only loosely called whole."]}}, "SiO₂": {"cell": "1.45 nm², 101 atoms before the gas, 1×1 k-points and 540 eV", "whole_molecule": {"held_by": "2 hydrogen bonds between its O and the face's H", "shortest_distances_Å": {"its O to the face's H": 1.87}, "bader_charge_of_the_bound_molecule_e": 0.04, "binding_energy_eV": {"r²SCAN+rVV10": -0.89, "rev-vdW-DF2": -0.82, "optB88-vdW": -1.07, "HSE06-D3(BJ)": -1.15, "ωB97M-V": -0.86, "spread": "0.33 eV (37%)"}, "vibrations": "calculated", "desorption": {"log10_prefactor_per_second_at_400_C": 17.6, "log10_rate_constant_per_second": {"r²SCAN+rVV10": [10.3, 11.9, 12.9], "rev-vdW-DF2": [10.9, 12.4, "at once"], "optB88-vdW": [8.6, 10.6, 11.8], "HSE06-D3(BJ)": [7.8, 10.0, 11.4], "ωB97M-V": [10.6, 12.1, 13.1], "spread": [3.1, 2.4, null]}}}, "fastest_reaction_by_r²SCAN+rVV10_at_400_C": {"equation": "O–H* + MoO₂Br₂ → O–MoO₂Br* + HBr", "sort": "exchange of its Br with the face's O–H", "lengths_at_its_top_Å": {"O–H, parting": 1.15, "H–Br, forming": 1.75, "Mo–O, forming": 2.05}, "barrier_eV": {"r²SCAN+rVV10": 0.84, "rev-vdW-DF2": 0.97, "optB88-vdW": 1.07, "HSE06-D3(BJ)": 1.09, "ωB97M-V": 0.87, "spread": "0.25 eV (30%)"}, "top_eV": {"r²SCAN+rVV10": -0.05, "rev-vdW-DF2": 0.15, "optB88-vdW": 0.01, "HSE06-D3(BJ)": -0.06, "ωB97M-V": 0.01, "spread": "0.21 eV"}, "reaction_energy_with_the_by_product_in_the_gas_eV": {"r²SCAN+rVV10": 0.16, "rev-vdW-DF2": 0.26, "optB88-vdW": 0.13, "HSE06-D3(BJ)": 0.12, "ωB97M-V": 0.05, "spread": "0.21 eV (131%)"}, "desorption_barrier_of_the_by_product_eV": {"r²SCAN+rVV10": 0.38, "rev-vdW-DF2": 0.34, "optB88-vdW": 0.39, "HSE06-D3(BJ)": 0.4, "ωB97M-V": 0.32, "spread": "0.08 eV (21%)"}, "vibrations": "calculated", "log10_prefactor_per_second_at_400_C": 12.6}, "log10_rate_of_the_fastest_reaction_per_site_per_second": {"r²SCAN+rVV10": [-0.5, -0.7, -0.7], "rev-vdW-DF2": [-2.4, -2.1, -1.9], "optB88-vdW": [-1.0, -1.1, -1.0], "HSE06-D3(BJ)": [-0.4, -0.6, -0.7], "ωB97M-V": [-1.1, -1.1, -1.1], "spread": [2.0, 1.5, 1.2]}, "other_reactions": [{"equation": "O–H* + MoO₂Br₂ → O–MoOBr₂(OH)*", "r²SCAN+rVV10": {"top_eV": -0.3, "reaction_energy_eV": -0.39}, "notes_on_the_results": {"doubts": ["At 400 °C its product mostly falls back."]}}]}}, "inhibitor_on_the_clean_surfaces": {"Mo(110)": {"cell": "1.12 nm², 64 atoms before the gas, 3×3 k-points and 510 eV", "whole_molecule": {"held_by": "10 bonds between its C and the face's Mo and 1 bond between its N and the face's Mo", "shortest_distances_Å": {"its C to the face's Mo": 2.2, "its N to the face's Mo": 2.3}, "its_most_stretched_bond": "C–C, by 5%", "bader_charge_of_the_bound_molecule_e": -0.97, "binding_energy_eV": {"r²SCAN+rVV10": -3.47, "rev-vdW-DF2": -3.16, "optB88-vdW": -2.94, "spread": "0.53 eV (15%)"}, "vibrations": "calculated", "desorption": {"log10_prefactor_per_second_at_400_C": 18.8, "log10_rate_constant_per_second": {"r²SCAN+rVV10": [-14.3, -6.9, -2.2], "rev-vdW-DF2": [-11.3, -4.6, -0.3], "optB88-vdW": [-9.2, -2.9, 1.0], "spread": [5.1, 4.0, 3.2]}}}, "fastest_reaction_by_r²SCAN+rVV10_at_400_C": {"equation": "aniline → NHPh* + H*, by N–H scission", "doubts": ["Some of these results are doubtful; see the notes after them."], "sort": "scission of its N–H bond", "lengths_at_its_top_Å": {"N–H, parting": 1.4}, "bader_charge_of_the_gas's_atoms_at_its_end_e": -1.69, "barrier_eV": {"r²SCAN+rVV10": 0.92, "rev-vdW-DF2": 0.9, "optB88-vdW": 0.92, "spread": "0.02 eV (2%)"}, "reaction_energy_eV": {"r²SCAN+rVV10": -3.72, "rev-vdW-DF2": -3.34, "optB88-vdW": -3.16, "spread": "0.56 eV (15%)"}, "vibrations": "calculated", "log10_prefactor_per_second_at_400_C": 13.5, "notes_on_the_results": {"doubts": ["By r²SCAN+rVV10 at 400 °C its H could return within a second, so its rate holds only if that H is carried off.", "Its reaction energy is that of a lower form of the product, to which no way was calculated."]}}, "log10_rate_of_the_fastest_reaction_per_site_per_second": {"r²SCAN+rVV10": [5.3, 5.3, 5.3], "rev-vdW-DF2": [5.3, 5.3, 5.3], "optB88-vdW": [5.3, 5.3, 5.3], "spread": [0.0, 0.0, 0.0]}, "other_reactions": [{"equation": "aniline → C₆H₆N* + H*, by C–H scission", "r²SCAN+rVV10": {"reaction_energy_eV": -3.48}}]}, "SiO₂": {"cell": "1.45 nm², 101 atoms before the gas, 1×1 k-points and 540 eV", "whole_molecule": {"held_by": "1 hydrogen bond between its N and the face's H", "shortest_distances_Å": {"its N to the face's H": 1.73}, "bader_charge_of_the_bound_molecule_e": 0.11, "binding_energy_eV": {"r²SCAN+rVV10": -1.13, "rev-vdW-DF2": -1.03, "optB88-vdW": -1.3, "HSE06-D3(BJ)": -1.16, "ωB97M-V": -1.17, "spread": "0.27 eV (24%)"}, "vibrations": "calculated", "desorption": {"log10_prefactor_per_second_at_400_C": 17.1, "log10_rate_constant_per_second": {"r²SCAN+rVV10": [7.5, 9.6, 11.0], "rev-vdW-DF2": [8.5, 10.4, 11.6], "optB88-vdW": [5.8, 8.4, 9.9], "HSE06-D3(BJ)": [7.2, 9.4, 10.8], "ωB97M-V": [7.1, 9.4, 10.8], "spread": [2.7, 2.0, 1.7]}}}, "fastest_reaction_by_r²SCAN+rVV10_at_400_C": {"equation": "OH* + aniline → NHPh* + H₂O", "doubts": ["Some of these results are doubtful; see the notes after them."], "sort": "condensation of its N–H with the face's O–H group", "lengths_at_its_top_Å": {"N–H, parting": 1.34, "O–H, parting": 1.34, "Si–N, forming": 1.85, "H–O, forming": 1.18}, "barrier_eV": {"r²SCAN+rVV10": 1.66, "rev-vdW-DF2": 1.54, "optB88-vdW": 1.68, "HSE06-D3(BJ)": 1.67, "ωB97M-V": 1.8, "spread": "0.26 eV (16%)"}, "desorption_barrier_of_the_by_product_eV": {"r²SCAN+rVV10": 0.5, "rev-vdW-DF2": 0.38, "optB88-vdW": 0.46, "HSE06-D3(BJ)": 0.39, "ωB97M-V": 0.47, "spread": "0.12 eV (24%)"}, "vibrations": "calculated", "log10_prefactor_per_second_at_400_C": 11.8, "notes_on_the_results": {"doubts": ["An approximate top stands in for its transition state, so its rate is rough.", "Its top is a saddle that a separate search of ours found, and wasn't converged again here."]}}, "log10_rate_of_the_fastest_reaction_per_site_per_second": {"r²SCAN+rVV10": [-4.9, -3.9, -3.2], "rev-vdW-DF2": [-4.7, -3.7, -3.1], "optB88-vdW": [-3.6, -2.8, -2.3], "HSE06-D3(BJ)": [-4.7, -3.7, -3.1], "ωB97M-V": [-5.9, -4.7, -3.8], "spread": [2.3, 1.9, 1.5]}, "other_reactions": [{"equation": "aniline → NHPh* + H*, by N–H scission, opening one of the face's Si–O bonds", "r²SCAN+rVV10": {"reaction_energy_eV": -0.46}, "notes_on_the_results": {"doubts": ["At 400 °C its product mostly falls back."]}}]}}, "inhibitor_layers": {"Mo(110)": {"form": "a layer of C₆H₆N from aniline, held by N–Mo and C–Mo bonds (aniline → C₆H₆N* + ½ H₂)", "molecules_in_the_cell": 4, "molecules_per_nm2": 2.6, "height_Å": 2.8, "bonds_to_the_face": {"N–Mo": {"for_each_molecule": 2.2, "mean_Å": 2.29}, "C–Mo": {"for_each_molecule": 9.5, "mean_Å": 2.43}}, "share_of_the_face_hidden_from_above": 0.93, "widest_opening_from_above_Å": 1.1, "widest_opening_with_one_missing_Å": 4.7, "energy_of_adding_the_first_eV": {"r²SCAN+rVV10": -3.3, "rev-vdW-DF2": -3.06, "optB88-vdW": -2.84, "spread": "0.46 eV (14%)"}, "loss_by_H₂": {"equation": "C₆H₆N* + H₂ → aniline + H*", "doubts": ["Some of these results are doubtful; see the notes after them."], "top_eV": {"r²SCAN+rVV10": 1.12, "rev-vdW-DF2": 1.14, "optB88-vdW": 1.23, "spread": "0.11 eV (10%)"}, "note": "In r²SCAN+rVV10 its top is crossed far faster than this, and the rate is set by the escape of what leaves.", "reaction_energy_with_the_by_product_adsorbed_eV": {"r²SCAN+rVV10": -0.27, "rev-vdW-DF2": -0.11, "optB88-vdW": -0.04, "spread": "0.23 eV (85%)"}, "reaction_energy_with_the_by_product_in_the_gas_eV": {"r²SCAN+rVV10": 2.42, "rev-vdW-DF2": 2.2, "optB88-vdW": 2.02, "spread": "0.40 eV (17%)"}, "the_same_with_the_product_settled_to_a_lower_form_which_the_rates_do_not_use_eV": {"r²SCAN+rVV10": 2.03, "rev-vdW-DF2": 1.83, "optB88-vdW": 1.66, "spread": "0.37 eV (18%)"}, "vibrations": "calculated", "notes_on_the_results": {"doubts": ["A stretch of its way has no located saddle, and a higher one may lie there.", "One of its bonds parts where no saddle was located, so its saddle is that of another stage.", "The layer is crowded, in that its weakest molecule gains 0.5 eV less than a lone one in r²SCAN+rVV10. Any one molecule's loss can relieve that, so a fast loss may only thin the layer."]}}}, "SiO₂": {"form": "a layer of C₆H₆N from aniline, held by N–Si bonds, in place of some of the face's OH (aniline + OH* → C₆H₆N* + H₂O)", "molecules_in_the_cell": 5, "molecules_per_nm2": 3.4, "height_Å": 3.9, "bonds_to_the_face": {"N–Si": {"mean_Å": 1.7}}, "hydrogen_bonds": {"the face's O–H to its N": {"for_each_molecule": 0.2, "mean_Å": 1.78}, "its N–H to the face's O": {"for_each_molecule": 0.2, "mean_Å": 2.17}}, "share_of_the_face_hidden_from_above": 0.81, "widest_opening_from_above_Å": 3.2, "widest_opening_with_one_missing_Å": 4.3, "energy_of_adding_the_first_eV": {"r²SCAN+rVV10": 0.11, "rev-vdW-DF2": 0.12, "optB88-vdW": -0.07, "HSE06-D3(BJ)": -0.05, "ωB97M-V": 0.0, "spread": "0.19 eV (173%)"}, "notes_on_the_results": {"doubts": ["By r²SCAN+rVV10 this form wouldn't be taken up in 100 s at 100 Pa and then stay for a second, between 100 and 300 °C, so the layer may not form.", "At 200 °C, with the inhibitor at 100 Pa and what it gives off at 0.1 Pa, this layer's free energy is about 0.4 eV a cell above that of a layer of 1 molecule, by r²SCAN+rVV10 and a lone molecule's thermal terms. So it would fill only with more of the inhibitor, or less of that gas."]}}}, "precursor_on_a_full_layer": {"Mo(110)": {"cell": "1.54 nm², with 140 atoms in the slab and its layer, 2×2 k-points and a cutoff of 540 eV", "doubts": ["Some of these results are doubtful; see the notes after them."], "not_searched": ["The products of scission of its Mo–Br bond didn't keep their bonds as DFT relaxed them.", "The products of scission of its Mo–O bond didn't keep their bonds as DFT relaxed them."], "whole_molecule": {"held_by": "bonding of its O to the face's Mo and bonding of its Mo to an inhibitor's N", "shortest_distances_Å": {"its Mo to an inhibitor's N": 2.16, "its O to the face's Mo": 1.9}, "height_of_its_Mo_above_the_undisturbed_layer's_highest_heavy_atom_Å": 1.4, "bader_charge_of_the_bound_molecule_e": -0.78, "binding_energy_eV": {"r²SCAN+rVV10": -1.41, "rev-vdW-DF2": -0.91, "optB88-vdW": -1.04, "spread": "0.50 eV (35%)"}, "vibrations": "estimated", "desorption": {"log10_prefactor_per_second_at_400_C": 18.2, "log10_rate_constant_per_second": {"r²SCAN+rVV10": [5.8, 8.6, 10.3], "rev-vdW-DF2": [10.6, 12.3, "at once"], "optB88-vdW": [9.3, 11.3, 12.5], "spread": [4.8, 3.7, null]}}}, "fastest_reaction_by_r²SCAN+rVV10_at_400_C": {"equation": "[C₆H₅N]H* + MoO₂Br₂ → [C₆H₅N]MoO₂Br* + HBr, where the inhibitor's group is in square brackets", "sort": "an attack at the inhibitor's own N–H", "lengths_at_its_top_Å": {"N–H, parting": 1.63, "H–Br, forming": 1.54, "Mo–N, forming": 1.88}, "barrier_eV": {"r²SCAN+rVV10": 1.9, "rev-vdW-DF2": 1.5, "optB88-vdW": 1.43, "spread": "0.47 eV (25%)"}, "top_eV": {"r²SCAN+rVV10": 0.49, "rev-vdW-DF2": 0.6, "optB88-vdW": 0.39, "spread": "0.21 eV (43%)"}, "reaction_energy_with_the_by_product_in_the_gas_eV": {"r²SCAN+rVV10": 0.03, "rev-vdW-DF2": 0.15, "optB88-vdW": 0.05, "spread": "0.12 eV"}, "desorption_barrier_of_the_by_product_eV": {"r²SCAN+rVV10": 0.42, "rev-vdW-DF2": 0.38, "optB88-vdW": 0.43, "spread": "0.05 eV (12%)"}, "vibrations": "estimated", "log10_prefactor_per_second_at_400_C": 13.2}, "log10_rate_of_the_fastest_reaction_per_site_per_second": {"r²SCAN+rVV10": [-6.7, -5.5, -4.7], "rev-vdW-DF2": [-7.7, -6.3, -5.3], "optB88-vdW": [-5.7, -4.7, -4.1], "spread": [2.0, 1.6, 1.2]}, "notes_on_the_results": {"doubts": ["The search moved inhibitors by up to 1.8 Å across the face, and the energies include that. No barrier to those moves was calculated, so the layer may block more than this shows."]}}, "SiO₂": "It wasn't calculated, since this layer isn't shown to stay at any of these temperatures, by any of the methods."}, "precursor_on_a_layer_with_one_molecule_missing": {"Mo(110)": {"cell": "1.54 nm², with 127 atoms in the slab and its layer, 2×2 k-points and a cutoff of 540 eV", "not_searched": ["No further reaction was searched, since in the learned potential the precursor reacts freely with the face itself.", "The products of scission of its Mo–Br bond didn't keep their bonds as DFT relaxed them."], "whole_molecule": {"held_by": "bonding of its Mo to the face's Mo, bonding of its O to the face's Mo and bonding of its Br to the face's Mo", "shortest_distances_Å": {"its O to the face's Mo": 2.07, "its Mo to the face's Mo": 2.49}, "height_of_its_Mo_above_the_undisturbed_layer's_highest_heavy_atom_Å": -0.4, "bader_charge_of_the_bound_molecule_e": -2.49, "binding_energy_eV": {"r²SCAN+rVV10": -5.73, "rev-vdW-DF2": -5.11, "optB88-vdW": -5.17, "spread": "0.62 eV (11%)"}, "vibrations": "estimated", "desorption": {"log10_prefactor_per_second_at_400_C": 18.2, "log10_rate_constant_per_second": {"r²SCAN+rVV10": [-35.9, -23.8, -16.2], "rev-vdW-DF2": [-29.9, -19.2, -12.4], "optB88-vdW": [-30.5, -19.6, -12.7], "spread": [6.0, 4.6, 3.8]}}}, "fastest_reaction_by_r²SCAN+rVV10_at_400_C": {"equation": "MoO₂Br₂ → its products* (Mo–O parted)", "doubts": ["Some of these results are doubtful; see the notes after them."], "sort": "the reaction of a pose as DFT relaxed it", "reaction_energy_eV": {"r²SCAN+rVV10": -5.83, "rev-vdW-DF2": -5.22, "optB88-vdW": -5.28, "spread": "0.61 eV (10%)"}, "vibrations": "estimated", "notes_on_the_results": {"doubts": ["No barrier was found on the path to its product, so its rate is an upper limit.", "That nothing hinders its way from the gas is the learned potential's finding alone."]}}, "log10_rate_of_the_fastest_reaction_per_site_per_second": {"r²SCAN+rVV10": [4.1, 4.1, 4.0], "rev-vdW-DF2": [4.1, 4.1, 4.0], "optB88-vdW": [4.1, 4.1, 4.0], "spread": [0.0, 0.0, 0.0]}}, "SiO₂": "It wasn't calculated, since this layer isn't shown to stay at any of these temperatures, by any of the methods."}, "comparison": {"about": "These are calculated steps on ideal slabs, and no forecast of whether or where a film grows, even where the methods agree. A rule that we built on such steps called 22 of 50 published cases of selective deposition rightly (44%), where always saying “no selectivity” gets 25. What follows comes from the same states as the rates above. The precursor's uptake is how often an empty site gains it for at least a second. Where the bound molecule stays that long, every collision is assumed to count, less any that a calculated saddle before that state turns back. Otherwise it's the collisions times the chance of its likeliest reaction that leaves its central atom there. It has a range where a product can fall back or carry that atom off, or where the whole molecule, if it ignored its neighbours, would fill most sites but leaves within a second, as the further step that uses that state up takes a second or no time. Where r²SCAN+rVV10 has a by-product leave within that second, its calculated exit is the further step, and gives no range. By our own criterion the inhibitor stays where a lone molecule takes the layer's form within 100 s at 100 Pa, and then can't return to the gas within a second. A form that loses an H to a metal, or an acidic one to a bare metallic nitride's N or a metal's adsorbed O (whose hop to the metal is assumed), stays instead unless it's over 0.2 eV uphill in free energy, with that H adsorbed or gone as H₂ at 0.1 Pa, and always where we lack the H's energy. The layer is then taken to be complete, unless heat removes one of its molecules, or takes one over the top of a scission on a metal (other than a β hydrogen's), within a second, which may only thin it, and the precursor then has no rate. Nor has it where a form that wouldn't last crosses such a top, or loses one of two fragments other than H, sooner than it returns to the gas. Otherwise, where no form stays the surface is taken to be clean, though a few molecules may still break there, and where only another form does, whose layer wasn't calculated, the precursor has no rate. A layer is full by our own cut-off on what a further molecule gains, and a missing molecule's site is as it was before the inhibitor came. Further bonds, cross-links and reactions of a molecule's leftover ligands are left out, and only a few sorts of loss were searched. A form that has given off a by-product is assumed not to return, though on a hydroxylated oxide it might, by taking a neighbouring OH's proton.", "the_inhibitor's_fate": {"Mo(110)": {"note": "These leave out its decomposition, which has no calculated rate.", "r²SCAN+rVV10": ["stays unless it decomposes", "stays unless it decomposes", "stays unless it decomposes"], "rev-vdW-DF2": ["stays unless it decomposes", "stays unless it decomposes", "stays unless it decomposes"], "optB88-vdW": ["stays unless it decomposes", "stays unless it decomposes", "stays unless it decomposes"]}, "SiO₂": {"r²SCAN+rVV10": ["reacts too slowly to stay", "reacts too slowly to stay", "reacts too slowly to stay"], "rev-vdW-DF2": ["reacts too slowly to stay", "reacts too slowly to stay", "reacts too slowly to stay"], "optB88-vdW": ["reacts too slowly to stay", "reacts too slowly to stay", "reacts too slowly to stay"], "HSE06-D3(BJ)": ["reacts too slowly to stay", "reacts too slowly to stay", "reacts too slowly to stay"], "ωB97M-V": ["reacts too slowly to stay", "reacts too slowly to stay", "reacts too slowly to stay"]}}, "log10_of_the_precursor's_uptake_on_Mo(110)_over_that_on_SiO₂": {"without the inhibitor": {"r²SCAN+rVV10": ["2.2 to 4.6", "2.8 to 4.7", "3.2 to 4.7"], "rev-vdW-DF2": ["3.4 to 6.5", "3.8 to 6.2", "4.0 to 6.0"], "optB88-vdW": ["2.3 to 5.2", "2.9 to 5.1", "3.2 to 5.1"], "spread": [1.9, 1.5, 1.3]}}, "at_400_C": {"the inhibitor": "By r²SCAN+rVV10, on Mo(110) the inhibitor stays unless it decomposes, and on SiO₂ it reacts too slowly to stay. On Mo(110) no rate is given for the layer's loss by heat. On SiO₂ the inhibitor would react in about 10^3.9 s, so a longer dose or a slightly lower barrier would leave some of it. On SiO₂ the inhibitor's own barrier is rough, as its top is no saddle. The film's own surface is like Mo(110), so in this model further doses of the inhibitor would fare on the film as they do there.", "without the inhibitor": "By r²SCAN+rVV10, on Mo(110) the precursor binds by 5.7 eV and stays, and is assumed to be taken up at every collision, which is an upper limit, as any barrier on its way in is left out. On Mo(110) its bound state already has a bond far longer than in the gas, and so is partly reacted. On SiO₂ the precursor is taken up by reacting (O–H* + MoO₂Br₂ → O–MoO₂Br* + HBr), at about 10^-1 s⁻¹, or at about 10^1 s⁻¹ if the product of another path (O–H* + MoO₂Br₂ → O–MoOBr₂(OH)*), which can fall back, is used up at once. Its calculated uptake is at least tenfold faster on Mo(110) by all 3 methods."}}, "run_times": {"about": "Measured hours of all the calculations that this pair draws on, most of which other records share. A card is a GPU.", "programs": ["dft", "dft", "PET-MAD-S 1.6.0", "simple-dftd3 1.7"], "r²SCAN+rVV10": {"core_hours": 1143.48, "card_hours": 0.96}, "rev-vdW-DF2": {"core_hours": 148.82}, "optB88-vdW": {"core_hours": 127.84}, "HSE06-D3(BJ)": {"core_hours": 2.8, "card_hours": 0.12}, "ωB97M-V": {"core_hours": 7.06, "card_hours": 0.23}, "searches, and other runs": {"core_hours": 360.75, "card_hours": 0.23}}}